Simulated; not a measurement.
{"formula": "LuPtIn", "space_group": "P-62m", "property": "Bader charges", "method": {"name": "r²SCAN, with Bader's analysis of the density", "program": "our DFT code", "known_error": "In our tests on over 100 crystals, our DFT code's and VASP's mean charges of an element differed by 0.01 e in the median, and by about 0.3 e at most, in perchlorates, where our DFT code's match a calculation with all the electrons."}, "notes": ["Sites are numbered by element in the order of the structure's list, and are given only where an element's atoms differ by 0.05 e or more.", "A Bader charge is not an oxidation state: in a salt it's usually smaller, and in an alloy it also counts how the atoms share the space.", "Our own script averages the atoms' charges, and gives any maximum of the density on a bond between two like atoms of a non-metal or metalloid to those atoms.", "Electrons between the atoms, as in an electride, count as an atom's unless the density has a maximum there.", "The values leave out spin–orbit coupling."], "values": {"mean_charges_e": {"Lu": 1.7, "Pt": -1.83, "In": 0.13}, "charges_of_unlike_sites_e": {"Pt1": -1.63, "Pt2": -1.93}, "mean_basin_volumes_Å3": {"Lu": 14.8, "Pt": 27.0, "In": 20.5}}, "structure": {"cell": {"a": 7.573, "c": 3.762}, "sites": [["Lu", "3f", 0.404, 0, 0], ["Pt", "1a", 0, 0, 0], ["Pt", "2d", "1/3", "2/3", 0.5], ["In", "3g", 0.7365, 0, 0.5]], "relaxed_in": "r²SCAN", "starting_structure": "a calculated one from the Materials Project"}, "ground_state": {"method": "r²SCAN", "program": "our DFT code", "energy_above_hull_meV_per_atom": 0, "magnetic_order": "none"}, "run_times": {"this_property": ["Our DFT code, r²SCAN single point with Bader charges (9 atoms, 637 k-points): 49 s on 4 vCPUs (AMD EPYC)."]}}